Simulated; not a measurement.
{"formula": "Rb5CuP2", "space_group": "R-3m", "property": "spin–orbit splittings at the band edges", "method": {"name": "r²SCAN with spin–orbit coupling", "program": "dft", "known_error": "In our tests on 11 semiconductors with no atom heavier than tellurium, r²SCAN's split-off energies were typically 5% under the measured ones (in Carrier and Wei, arXiv:cond-mat/0403409), while its gaps are usually too narrow, and its spin splittings have had only one test against measurement (Sakano et al., arXiv:1205.3005)."}, "notes": ["The bands, and so the gap, were made self-consistent with spin–orbit coupling, with no atom moved.", "The crystal has an inversion, which with time reversal keeps every level twofold, so no band's spins are split.", "Coordinates of k are in the reciprocal axes of the conventional cell.", "The remaining notes are on the crystal's structure and ground state.", "The gap in r²SCAN+rVV10 is typically 20 to 30% too narrow, by our tests."], "structure": {"cell": {"a": 5.797, "c": 26.182}, "sites": [["Rb", "3a", 0, 0, 0], ["Rb", "6c", 0, 0, 0.1389], ["Rb", "6c", 0, 0, 0.2834], ["Cu", "3b", 0, 0, 0.5], ["P", "6c", 0, 0, 0.4154]], "relaxed_in": "r²SCAN+rVV10", "starting_structure": "a calculated one from the Alexandria database"}, "values": {"r²SCAN_gap_without_the_coupling_eV": 1.23, "r²SCAN_gap_with_the_coupling_eV": 1.23, "valence_top_at": "zone-boundary point k = (0.5, 0, 0.5)", "conduction_bottom_at": "Γ", "valence_spin_splitting_meV": 0, "valence_spin_splitting_coefficient_α_eV_Å": 0, "conduction_spin_splitting_meV": 0, "conduction_spin_splitting_coefficient_α_eV_Å": 0}, "ground_state": {"method": "r²SCAN+rVV10", "program": "dft", "energy_above_hull_meV_per_atom": 0, "magnetic_order": "none"}, "notes_on_the_results": {"notes": ["Without the coupling, neither edge is a threefold level that lies clear of the other bands, so no split-off energy is given."]}, "run_times": {"this_property": ["r²SCAN single point, 2 runs (8 atoms): 4 s (49 k-points) and 6 s (196 k-points) on 4 vCPUs (AMD EPYC).", "r²SCAN single point with band energies, 2 runs (8 atoms, 49 k-points): 6 s (bands at 40 k-points) and 6 s (bands at 19 k-points) on 4 vCPUs (AMD EPYC).", "r²SCAN+SOC single point with band energies (8 atoms, 49 k-points, with a search for the band edges over many further k-points): 7 s on 16 vCPUs (AMD EPYC).", "Together these used 3.3 vCPU-minutes."]}}